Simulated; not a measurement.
{"property": "adsorption energy beyond DFT", "adsorbate": "NH3", "adsorbate_name": "ammonia", "adsorbate_formula": "H3N", "surface": "bare wurtzite ZnO(10-10)", "series": ["Adsorption of the hydrides of C, N, O and F on bare wurtzite ZnO(10-10), changing the element", "Adsorption of the hydrides of group 15 on bare wurtzite ZnO(10-10), changing the element", "Adsorption of NHx on bare wurtzite ZnO(10-10), changing the number of H", "Adsorption of NH3 on the bare nonpolar faces of hexagonal semiconductors, changing the compound", "Adsorption of NH3 on bare oxides, changing the oxide", "Adsorption of NH3 on wurtzite ZnO(10-10), changing how the surface is ended"], "definition": "The energy of the slab with one adsorbate, less those of the relaxed clean slab and the free adsorbate, so that a negative one means binding. It has no zero-point, thermal or spin–orbit term.", "slab": "The slab was cut from the bulk crystal, with 4 bilayers, of which the lowest 2 are held. Its back is bare and relaxed. Its cell has 64 Zn and 64 O, and one adsorbate on one side, which is 0.75 per nm².", "structures": "A value beyond DFT is from single points on r²SCAN+rVV10's lattice and structures, and not at its own minimum. The structure with the adsorbate is the lowest found in which it stays whole, from poses that learned potentials proposed. Its N is bonded to 1 Zn of the surface. It donates 1 hydrogen bond.", "methods": {"RPA": "Exact exchange and the RPA's correlation on PBEsol's orbitals, with PAW, cutoffs of 570 eV for the orbitals and 200 eV for the response, and the DFT code's own corrections for that cutoff and for the mesh. It takes the whole slab, without spin, in a cell 22 Å high, with the Γ point, and the free adsorbate in a box. rSE adds renormalised single excitations.", "the functionals": "Plane-wave PAW DFT, with a dipole correction and Gaussian smearing of 0.01 eV, extrapolated to none. r²SCAN+rVV10 relaxed the slabs at a cutoff of 570 eV with the Γ point. rev-vdW-DF2, RPBE-D3, HSE06-D3 and ωB97M-V are self-consistent single points on those structures, at 510 eV (570 for ωB97M-V). D3 is the dftd3 library's, with zero damping for RPBE and Becke–Johnson damping for HSE06. The free adsorbate is in a box, at Γ. The DFT code's cutoffs are the middle of a smooth edge, and its single points have its search for lower electronic states. The slab's runs have no spin, and that with the adsorbate was tested for a magnetic state."}, "known_errors": {"beyond DFT": "Against 25 measured energies of small molecules on bare MgO, TiO₂ and ZnO, RPA+rSE erred by 0.15 eV (24%) on average, nearly all by binding too strongly, which met our marks; RPA erred by 0.09 eV (15%) on average, which met our marks; r²SCAN+rVV10 erred by 0.12 eV (20%) in the same cases. In 76 adsorptions on covalent faces, mostly weak ones (with a median of 0.4 eV), correcting a cluster to CCSD(T) moved RPA+rSE by 0.03 eV (6%) on average, and the RPA alone lay 0.09 eV (17%) from the result. In tests of convergence alone, a finer mesh or a higher response cutoff moved the RPA by 0.01 eV (1%) on average.", "the functionals": "Against 25 measured energies of small molecules on bare MgO, TiO₂ and ZnO, r²SCAN+rVV10 passed our check. It missed them by 0.12 eV on average (20% of their mean), always binding too strongly, and changes between like cases by 0.08 eV (23%). The other methods' errors in the energies were 9% in rev-vdW-DF2, 17% in RPBE-D3, 24% in HSE06-D3 and 19% in ωB97M-V. In 76 adsorptions of molecules on silicon and, less often, its oxide and nitride, mostly weak ones, the mean differences from our values corrected to CCSD(T) were 8% (0.05 eV) for r²SCAN+rVV10, 10% for rev-vdW-DF2, 12% for ωB97M-V, 15% for RPBE-D3 and 17% for HSE06-D3. In 70 random cases, two searches that were at least as thorough as this one differed by over 0.05 eV in five (by up to 1.2 eV, or about 50%), and in a sixth only one of them found a minimum with the molecule whole. So a lower structure is missed in a few per cent or more. In 25 cases, 1.3 to 2 times the area moved the energy by 0.02 eV on average (1%), and 0.19 at most. In 27 cases on nine crystalline faces, a slab half as thick again moved it by 0.01 eV on average (1%) and 0.08 at most, but on rutile TiO₂(110) the thickness moved it by up to 0.3 eV (12%)."}, "adsorption_energy_eV": {"RPA+rSE": -1.37, "RPA": -1.28, "r²SCAN+rVV10": -1.46, "rev-vdW-DF2": -1.35, "RPBE-D3": -1.39, "HSE06-D3": -1.4, "ωB97M-V": -1.41}, "agreement": "All the methods agree on the sign.", "parts_of_RPA+rSE_eV": {"without_correlation": -0.81, "RPA_correlation": -0.47, "single_excitations": -0.09}, "structure": {"about": "In Å, from the slab's nearest atom, with z along the outward normal.", "cell_ang": [[12.903, 0.0, 0.0], [0.0, 10.392, 0.0], [0.0, 0.0, 26.0]], "adsorbate": ["N 0.01 2.17 1.72", "H -0.80 2.29 2.32", "H 0.01 1.20 1.34", "H 0.83 2.28 2.30"], "nearest_atoms_of_the_slab": ["O 0.00 0.00 0.00", "Zn 0.00 3.32 0.03", "Zn 1.61 0.64 -0.88", "Zn -1.61 0.64 -0.88", "O 1.59 2.60 -0.96", "O -1.59 2.60 -0.96", "Zn 0.00 -1.81 -0.38", "O 0.00 5.19 -0.01", "O 3.21 0.02 -0.01", "O -3.21 0.02 -0.01", "Zn 3.21 3.41 -0.40", "Zn -3.21 3.41 -0.40"]}, "run_times": ["the RPA on PBEsol's orbitals, in the DFT code, 2 runs (128 to 132 atoms): 63 to 64 s each on one H200.", "the RPA on PBEsol's orbitals, for the free adsorbate, in the DFT code (4 atoms): 13 s on one H100."]}